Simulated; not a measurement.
{"formula": "LaYPt2Ga2", "space_group": "P-3m1", "property": "surface energy and work function", "of": {"face": "(1 0 -1 0)", "terminations": ["LaY, with PtGa at 1.29 Å beneath it as cut", "PtGa, with PtGa at 1.29 Å beneath it as cut"]}, "method": {"name": "r²SCAN on a slab", "program": "dft", "known_error": "In our r²SCAN tests, work functions were 0.2 eV too low on average and up to 0.7 (37 faces of 16 crystals), and five elements' mean surface energies within 21% of measurement; compounds' are untested."}, "notes": ["The surface stress is rough: in our test on one face of a metal, it went from 0.8 to 1.9 N/m with the mesh and the thickness.", "The slab's two sides differ, so its energy and stress are their means, and any pair of numbers is in the order of the terminations.", "The slab is bare and stoichiometric. A learned potential (PET-OMat) chose its cut and starting positions, from which r²SCAN relaxed it, with its middle held. A reconstruction may have been missed, and no other thickness was tried.", "The values leave out spin–orbit coupling."], "structure": {"cell": {"a": 4.456, "c": 7.411}, "sites": [["La", "1a", 0, 0, 0], ["Y", "1b", 0, 0, 0.5], ["Pt", "2d", "1/3", "2/3", 0.2783], ["Ga", "2d", "1/3", "2/3", 0.7213]], "relaxed_in": "r²SCAN", "starting_structure": "a calculated one from the Alexandria database", "slab": {"atoms": 24, "thickness_A": 15.4, "surface_cell": {"a": 4.46, "b": 7.41, "gamma": 90.0}}}, "values": {"mean_surface_energy_J_per_m2": 1.47, "work_function_eV": [2.67, 4.32], "mean_tensile_surface_stress_averaged_over_directions_N_per_m": 0.5, "outer_atoms_move_out_from_slab_middle_A": [{"La": -0.34, "Y": -0.22}, {"Pt": -0.21, "Ga": -0.11}]}, "ground_state": {"method": "r²SCAN", "program": "dft", "energy_above_hull_meV_per_atom": 25, "magnetic_order": "none"}, "notes_on_the_results": {"notes": ["Relaxing forms new Pt–Ga bonds of 2.48 Å in place of severed ones.", "The cut breaks 9.1 La–Ga (3.30 Å), 9.1 La–Pt (3.30 Å), 9.1 Y–Ga (3.05 Å), 9.1 Y–Pt (3.05 Å) and 6.1 Pt–Ga (2.57 Å) bonds per nm², for the two new faces together.", "Another cut of this face gives 1.48 J/m²."]}, "run_times": {"this_property": ["The learned potential PET-OMat, first guess at the structure, which DFT may not use (6 atoms): 11 s on 4 vCPUs (AMD EPYC).", "The learned potential PET-OMat, screening and relaxations of candidate slabs, 3 runs (at most 112 atoms): from 34 s (1 face) to 4.9 min (12 faces) on 16 vCPUs, summing to 6.2 min.", "r²SCAN relaxation in a fixed cell, 5 runs (cell with vacuum): from 18 s (12 atoms, 81 k-points, 6 steps) to 2.4 min (48 atoms, 25 k-points, 7 steps) on 16 vCPUs (Intel Xeon), summing to 7.3 min.", "r²SCAN single point, 6 runs: from 33 s (12 atoms, 819 k-points) to 2.8 min (48 atoms, 56 k-points, cell with vacuum) on 16 vCPUs (Intel Xeon), summing to 7.6 min.", "r²SCAN single point, 4 runs: from 28 s (6 atoms, 1,521 k-points) to 2.3 min (6 atoms, 1,950 k-points) on 4 vCPUs (Intel Xeon), summing to 5.7 min.", "Together these used 6.0 vCPU-hours.", "These runs were for 5 cuts of its faces together."]}}